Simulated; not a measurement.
{"material": "amorphous Si₇₆Al₂₄ oxynitride with 16% N", "nominal_atomic_percent": {"Al": 8.76, "N": 10.16, "O": 53.35, "Si": 27.73}, "how_its_cells_were_made": "The learned potential PET-MAD-S 1.6 cooled 6 melts of about 100 atoms (starting temperature 4100 to 4400 K) at 89 to 97 K/ps, with its pressure corrected to DFT's, to 45% of their starting temperature, and then to 300 K in a few ps. VASP, in r²SCAN+rVV10 without spin, then relaxed each glass's atoms and volume at 0 K. Springs kept the hot anions from pairing. So fast a quench leaves more disorder than a real glass has, and the composition may really crystallise or unmix.", "cell": "Number 2 of 6. One cell's values scatter about the glass's.", "atoms_in_the_cell": {"Al": 10, "N": 10, "O": 54, "Si": 27}, "structure": {"method": "A learned potential's quench, last relaxed in r²SCAN+rVV10 by our DFT code.", "cubic_cell_side_angstrom": 10.675, "positions_angstrom": {"Al": [[8.48, 6.32, 3.06], [5.61, 2.58, 0.77], [1.75, 2.83, 8.29], [3.35, 9.3, 4.78], [3.17, 2.59, 2.33], [0.84, 1.58, 3.03], [1.65, 1.64, 10.39], [3.58, 7.7, 7.1], [0.54, 9.64, 0.98], [4.06, 10.57, 7.04]], "N": [[8.26, 6.2, 10.4], [7.27, 9.08, 10.54], [9.79, 9.28, 5.82], [3.45, 7.99, 10.5], [4.87, 9.41, 5.89], [8.77, 6.7, 4.83], [1.89, 3.51, 9.98], [9.16, 10.13, 8.45], [1.38, 8.25, 1.77], [10.14, 6.07, 1.93]], "O": [[5.71, 5.02, 6.09], [8.56, 4.48, 3.02], [1.69, 10.26, 10.42], [7.22, 0.32, 6.2], [4.68, 1.68, 2.21], [4.79, 2.61, 9.95], [4.22, 10.61, 10.2], [8.92, 0.68, 0.02], [0.15, 3.2, 2.82], [8.22, 4.91, 6.83], [0.28, 8.26, 8.11], [3.04, 0.76, 5.92], [9.79, 4.15, 0.48], [3.89, 5.07, 4.12], [1.45, 6.45, 3.78], [5.92, 6.63, 10.58], [8.23, 2.45, 4.9], [1.74, 9.21, 5.36], [6.48, 1.06, 0.53], [5.16, 0.83, 7.94], [6.63, 4.04, 0.66], [1.98, 3.09, 6.6], [2.78, 1.41, 8.83], [2.29, 6.66, 7.77], [2.36, 2.39, 3.9], [0.31, 1.73, 9.08], [9.91, 8.33, 3.3], [9.87, 8.9, 0.16], [6.47, 4.79, 8.73], [10.46, 0.42, 1.93], [1.93, 1.65, 1.5], [0.38, 0.67, 4.42], [0.24, 6.13, 9.59], [0.6, 0.32, 7.02], [5.37, 9.72, 1.82], [3.17, 9.34, 8.11], [8.54, 7.54, 7.37], [3.67, 7.18, 2.59], [7.9, 10.28, 2.13], [6.73, 2.81, 7.01], [9.13, 1.87, 7.25], [6.23, 3.73, 3.74], [2.19, 5.83, 0.91], [3.4, 10.25, 3.33], [4.88, 7.26, 8.18], [7.4, 8.98, 4.59], [7.4, 7.23, 2.06], [3.47, 7.4, 5.24], [3.77, 3.86, 1.35], [8.27, 2.16, 2.32], [3.95, 5.34, 9.81], [10.55, 5.94, 6.93], [4.37, 2.88, 5.39], [5.88, 0.38, 4.03]], "Si": [[4.38, 1.27, 9.24], [8.87, 0.79, 1.65], [7.8, 1.81, 6.35], [4.47, 6.85, 9.65], [6.86, 5.16, 10.24], [8.92, 8.42, 4.66], [2.71, 7.34, 1.25], [0.53, 10.25, 5.57], [9.58, 8.81, 7.45], [6.32, 10.03, 5.24], [2.86, 2.29, 5.5], [6.75, 4.41, 7.19], [7.33, 7.48, 0.47], [4.8, 0.15, 2.85], [8.79, 9.83, 10.07], [7.73, 3.11, 3.54], [10.11, 0.85, 8.02], [2.9, 4.55, 0.1], [0.44, 7.3, 2.78], [3.1, 6.48, 3.95], [3.08, 9.53, 9.78], [0.74, 6.7, 8.1], [5.07, 4.2, 4.83], [10.0, 4.3, 2.09], [9.02, 6.25, 6.44], [6.66, 10.23, 1.02], [9.87, 5.76, 0.08]]}}, "density": {"method": "The volume that VASP's r²SCAN+rVV10 gave after the learned potential's quench.", "known_error": "It was 4% from the measured density (root mean square) in 45 oxide glasses and dense films.", "g_per_cm3": 2.77}, "thermal_conductivity": {"method": "Calculated by the harmonic theory of Allen and Feldman, in r²SCAN+rVV10 without spin, by our plane-wave PAW DFT code. That relaxed the cell's atoms again at its volume, to 0.003 eV/Å, and found its force constants by perturbation theory, at 500 eV and Γ. They were interpolated to 4×4×4 wavevectors, with the long-ranged forces of the Born charges. A mode's diffusivity sums its couplings to the others by the heat flux, and we gave that sum's delta function a Gaussian's standard deviation of 1.6 meV, which is four spacings of the lower half of the modes. The modes have Bose–Einstein statistics, and the structure is frozen at every temperature. Anharmonicity, the long free paths of sound waves, any electrons' heat and a film's interfaces are left out.", "known_error": "It usually reads low, and it failed its check on films. For about 55 bulk oxide glasses at room temperature, it gave a median 0.8 of the measured value, and 0.65 to 1.1 for eight in ten. About a quarter of those were measured as diffusivities, which we multiplied by our own heat capacities. For 19 oxide and nitride films the median was 0.8 too, but that range was 0.5 to 1.6, and it predicted the changes between one laboratory's films no better than assuming none. In–Zn and In–Ga–Zn oxides read 0.45 to 0.75, and no oxide of Hf or Zr could be checked. Other temperatures are nearly unchecked, and the cold values can be much lower still, as Si₃N₄'s was at 100 K.", "at_300_k_w_per_m_k": 1.06, "along_x_y_and_z_at_300_k_w_per_m_k": [0.978, 1.03, 1.16], "by_temperature_w_per_m_k": {"100 K": 0.453, "150 K": 0.677, "200 K": 0.842, "250 K": 0.964, "300 K": 1.06, "400 K": 1.18, "500 K": 1.26, "600 K": 1.31}}, "dielectric_response": {"method": "Perturbation theory in r²SCAN+rVV10 by our DFT code, on a shifted 2×2×2 mesh, with the ions' part from the harmonic modes at Γ. One soft mode can dominate that part in a cell.", "known_error": "These weren't themselves checked against measurements. In 356 oxide cells both constants were a median 2% above those of a method in VASP, whose static constant erred by about 25% against measured oxides. That one was 1.6 to 1.8 times too high for five of nine films with much La or Zr, and only 0.4 to 0.6 of the four highest measured constants, those of Nb₂O₅, SrTa₂O₆, LaLuO₃ and a bismuth borate.", "electronic_dielectric_constant": 2.7, "static_dielectric_constant": 6.7, "mean_born_charges_e": {"Al": 2.79, "N": -2.05, "O": -1.74, "Si": 3.21}}, "run_times": ["r²SCAN+rVV10 relaxation, perturbation theory with a field and Allen–Feldman sums in our DFT code (101 atoms): 389 s on 16 vCPUs (AMD EPYC)."]}